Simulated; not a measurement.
{"material": "amorphous SiO₂/largely crystalline HfO₂ with an oxide layer of 75% In and 25% Ge", "family": "dipole layers between amorphous silica and largely crystalline hafnia", "design": {"dopant": "Ge", "codopant": "In", "share": 75}, "added_cations_1e14_per_cm2": {"Ge": 1.81, "In": 5.44}, "method": "Learned potentials made this structure. NEP89 quenched the two films, and PET-MAD relaxed them, and then, with every mass set to 25 u, melted the middle of the stack at 5000 K, held it at 3200 K for 4.5 ps, cooled it to 1400 K in 9 ps and then to 100 K, and relaxed it. r²SCAN at 500 eV (PAW, Γ point, dipole correction) then relaxed it for up to 12 steps, towards 0.12 eV/Å. Atoms tagged 0 stayed where the potentials put them, and those tagged 2 moved as one body. The undoped stacks' and crystalline oxides' values were calculated beforehand in the DFT code, with the same PAW files. A threshold shift is the vacuum step of a blank, which is the same stack with a layer of HfO₂, less this stack's.", "check_against_measurements": "This method missed its check: for six elements, differences between mean shifts were 0.32 V off, where 0.25 was allowed and predicting no change gives 0.44. That supports a large change's direction, and not its size. The other quantities are unchecked. No measured shift was compared for Ge. No measured shift was compared for In.", "limits": "There is no silicon channel, gate metal or fixed charge, and the layer was put at the interface by hand. The potentials have no explicit long-range electrostatics. PET-MAD's energies favour large dipoles more than r²SCAN's do, so it probably exaggerates differences between layers. The slab's free faces can set its gap. The melt's height is fixed by an assumed volume for each oxide, which the added thickness mostly repeats.", "note": "This is one small glass. Its step scatters from glass to glass by 0.6 to 1.2 V, depending on the layer, so only the mean of many is a prediction. A state's shares are as the DFT code divides it among the atoms, and another division would give other shares.", "zero_of_the_shifts": "The blank only adds HfO₂ to HfO₂, which should shift nothing, yet its vacuum step lies 0.26 ± 0.05 V from that of the stack with no layer, for an unknown cause. So the zero of these shifts is unsure by about that much, and those from the blank were mostly more negative than the measured ones. This layer's mean shift is negative from the blank and positive from the stack with no layer, so the calculation doesn't show which way it moves a threshold.", "threshold_shift_of_all_cells_V": {"mean": -0.143, "standard_error": 0.076, "cells": 127, "mean_from_the_stack_with_no_layer": 0.118}, "r2SCAN": {"vacuum_step_hafnia_less_silica_eV": -1.647, "slab_gap_eV": 3.335, "highest_filled_state_shares": {"Si": 0.02, "O": 0.96, "Hf": 0.01, "Ge": 0.0, "In": 0.01}, "lowest_empty_state_shares": {"Si": 0.05, "O": 0.56, "Hf": 0.03, "Ge": 0.03, "In": 0.34}, "threshold_shift_V": -0.266, "largest_force_left_eV_per_angstrom": 0.095, "dopants": {"Ge": {"effective_coordination_number": 5.37, "oxygen_bond_angstrom": 1.867, "share_of_its_oxygens_on_Si": 0.22, "share_of_its_oxygens_on_Hf": 0.67}, "In": {"effective_coordination_number": 4.78, "oxygen_bond_angstrom": 2.145, "share_of_its_oxygens_on_Si": 0.52, "share_of_its_oxygens_on_Hf": 0.44}}, "Si_O_Si_bridges": 40, "oxygens_on_one_Si": 16, "O_O_bonds": 0}, "structure_from_the_learned_potentials": {"cell_angstrom": [10.5, 10.5, 29.0], "elements": "Si Si O O O O Si Si O Si Si Si O O Si O O O O O Si Si Si O Si Si O O Si Si O Si O O O O O Si Si O O O O O O O O O O O Si O Si O O O Si O O O Si O O O O O O O O Si Si O O O O O O O O Hf Hf O Hf Hf O O Hf O O Hf Hf O O O Hf O O O O O O O Hf O O Hf Hf Hf Hf O O Hf Hf O O O Hf Hf O O O O O O Hf O O Hf Hf O O O O Hf O O Hf O O O Hf O Hf O O Ge O O O In O In O O O Ge In O O In O O In In O", "tags": "010100010111011111010101011000001110111100011011101101011010000110011010122222112222222112211212121211111112222112212221112122121212211111221111111111111111111111111", "positions_angstrom": [[0.085, 1.847, 6.407], [1.103, 8.233, 9.506], [5.733, 1.923, 9.069], [0.087, 8.23, 13.638], [9.48, 2.924, 5.776], [9.494, 8.159, 6.347], [8.336, 3.964, 6.402], [9.026, 8.405, 13.992], [6.788, 7.422, 6.117], [3.046, 3.106, 11.396], [6.81, 1.769, 10.328], [4.423, 8.189, 15.385], [6.843, 3.628, 5.828], [3.155, 7.051, 11.967], [4.419, 8.014, 11.461], [2.692, 5.344, 16.196], [6.483, 5.267, 12.453], [8.118, 9.278, 12.928], [8.656, 5.58, 6.298], [5.914, 7.682, 12.014], [0.212, 9.227, 6.698], [0.352, 3.915, 11.214], [4.4, 2.756, 8.674], [10.065, 3.663, 12.643], [8.275, 7.118, 6.779], [8.804, 7.632, 9.828], [1.471, 9.058, 10.817], [4.267, 8.167, 5.336], [3.259, 9.254, 6.086], [3.869, 7.798, 8.454], [1.657, 8.867, 5.974], [5.261, 3.991, 6.089], [3.716, 1.949, 12.261], [8.098, 6.674, 10.938], [1.311, 5.875, 13.629], [4.216, 2.88, 5.464], [4.036, 9.443, 12.118], [7.602, 2.251, 14.955], [7.154, 6.694, 12.237], [3.656, 3.341, 9.94], [1.594, 2.156, 5.858], [10.28, 0.24, 6.211], [2.362, 7.375, 8.882], [4.656, 7.971, 9.859], [3.257, 4.506, 12.199], [8.092, 7.309, 8.399], [8.287, 1.734, 9.64], [9.57, 0.747, 12.01], [6.562, 2.908, 11.475], [3.715, 9.208, 7.656], [6.426, 3.727, 12.887], [8.682, 9.18, 10.35], [5.203, 6.975, 6.015], [8.25, 6.876, 13.539], [8.313, 3.641, 7.983], [9.226, 2.119, 15.305], [8.435, 10.207, 11.599], [0.012, 2.103, 8.008], [10.351, 7.212, 9.745], [4.516, 6.73, 7.454], [3.172, 1.799, 6.135], [5.078, 5.465, 5.389], [3.427, 1.845, 7.746], [1.083, 5.356, 11.183], [9.895, 3.774, 9.964], [3.462, 0.288, 5.578], [4.916, 3.97, 7.701], [5.179, 3.412, 13.849], [6.898, 0.364, 11.237], [9.313, 2.744, 8.877], [2.222, 5.746, 12.302], [0.502, 9.185, 8.316], [5.624, 8.573, 14.431], [4.365, 4.044, 21.852], [1.888, 2.289, 23.609], [4.697, 5.794, 23.663], [9.947, 2.286, 23.664], [1.888, 5.791, 23.61], [4.186, 9.455, 16.44], [9.722, 5.742, 17.855], [3.254, 9.29, 22.136], [7.137, 9.292, 23.608], [5.842, 7.54, 23.238], [0.591, 4.036, 23.239], [4.365, 0.542, 21.852], [1.837, 7.541, 21.651], [0.59, 7.537, 23.238], [2.986, 5.728, 19.847], [6.687, 2.489, 16.272], [0.593, 0.537, 23.239], [8.505, 9.29, 22.136], [1.344, 1.946, 16.487], [2.88, 8.21, 14.691], [9.617, 0.538, 21.851], [5.139, 2.782, 17.494], [7.087, 7.537, 21.651], [0.945, 9.755, 16.44], [1.888, 9.289, 23.609], [8.879, 8.814, 15.529], [7.139, 5.792, 23.611], [0.774, 4.164, 17.528], [3.056, 9.263, 20.056], [7.294, 3.909, 19.475], [5.326, 7.253, 18.922], [6.098, 2.043, 19.05], [1.519, 7.536, 19.449], [1.792, 3.937, 19.48], [3.254, 5.793, 22.137], [5.84, 0.54, 23.239], [4.696, 9.29, 23.663], [7.135, 2.289, 23.608], [4.279, 9.133, 18.439], [9.816, 9.134, 17.326], [9.948, 5.788, 23.661], [1.837, 4.04, 21.653], [8.882, 0.452, 17.901], [8.504, 2.287, 22.137], [8.505, 5.788, 22.136], [4.694, 2.293, 23.664], [3.154, 0.455, 18.049], [2.936, 2.303, 20.108], [2.931, 7.611, 18.037], [9.615, 4.036, 21.852], [8.393, 2.314, 20.073], [3.254, 2.292, 22.136], [7.087, 0.539, 21.652], [0.574, 2.153, 19.226], [5.84, 4.041, 23.24], [2.519, 0.311, 15.947], [7.085, 4.041, 21.653], [7.998, 5.783, 19.93], [1.837, 0.542, 21.652], [9.616, 7.539, 21.849], [7.186, 7.679, 19.481], [8.351, 9.268, 20.079], [2.086, 3.167, 14.35], [7.538, 0.543, 19.452], [7.05, 1.12, 13.99], [4.366, 7.542, 21.85], [9.947, 9.287, 23.663], [1.794, 0.599, 19.553], [0.394, 5.776, 19.532], [4.066, 5.891, 17.878], [6.157, 9.665, 18.878], [0.583, 9.371, 19.186], [3.727, 2.403, 14.047], [8.51, 7.479, 17.982], [4.055, 0.697, 14.465], [5.763, 4.562, 18.179], [9.932, 2.311, 17.419], [0.517, 7.35, 17.463], [0.049, 1.721, 13.588], [7.698, 3.636, 13.966], [9.977, 5.781, 15.772], [1.466, 2.735, 11.231], [2.181, 3.599, 16.295], [1.403, 6.914, 15.506], [3.297, 3.817, 18.025], [4.766, 6.88, 16.253], [9.604, 5.186, 13.921], [8.634, 3.973, 17.97], [1.501, 0.367, 14.003], [1.88, 9.208, 12.812], [5.622, 10.294, 13.348], [3.762, 2.557, 15.992]]}, "structure_after_r2SCAN": {"cell_angstrom": [10.5, 10.5, 29.0], "elements": "Si Si O O O O Si Si O Si Si Si O O Si O O O O O Si Si Si O Si Si O O Si Si O Si O O O O O Si Si O O O O O O O O O O O Si O Si O O O Si O O O Si O O O O O O O O Si Si O O O O O O O O Hf Hf O Hf Hf O O Hf O O Hf Hf O O O Hf O O O O O O O Hf O O Hf Hf Hf Hf O O Hf Hf O O O Hf Hf O O O O O O Hf O O Hf Hf O O O O Hf O O Hf O O O Hf O Hf O O Ge O O O In O In O O O Ge In O O In O O In In O", "tags": "010100010111011111010101011000001110111100011011101101011010000110011010122222112222222112211212121211111112222112212221112122121212211111221111111111111111111111111", "positions_angstrom": [[0.085, 1.847, 6.407], [1.108, 8.226, 9.479], [5.733, 1.923, 9.069], [0.104, 8.136, 13.35], [9.48, 2.924, 5.776], [9.494, 8.159, 6.347], [8.336, 3.964, 6.402], [9.105, 8.29, 13.855], [6.788, 7.422, 6.117], [3.026, 3.014, 11.385], [6.842, 1.684, 10.282], [4.594, 7.854, 15.197], [6.843, 3.628, 5.828], [3.152, 6.929, 11.852], [4.462, 7.86, 11.41], [2.768, 5.06, 16.117], [6.702, 5.073, 12.471], [8.123, 9.18, 12.859], [8.656, 5.58, 6.298], [5.917, 7.412, 11.949], [0.212, 9.227, 6.698], [0.337, 3.846, 11.226], [4.4, 2.756, 8.674], [10.057, 3.566, 12.646], [8.275, 7.118, 6.779], [8.849, 7.576, 9.809], [1.508, 9.087, 10.747], [4.267, 8.167, 5.336], [3.259, 9.254, 6.086], [3.869, 7.798, 8.454], [1.657, 8.867, 5.974], [5.261, 3.991, 6.089], [3.674, 1.808, 12.2], [8.168, 6.598, 10.909], [1.349, 5.771, 13.631], [4.216, 2.88, 5.464], [4.125, 9.279, 12.098], [7.63, 1.983, 14.986], [7.23, 6.543, 12.204], [3.643, 3.319, 9.943], [1.594, 2.156, 5.858], [10.28, 0.24, 6.211], [2.362, 7.375, 8.882], [4.705, 7.927, 9.819], [3.24, 4.384, 12.233], [8.092, 7.309, 8.399], [8.312, 1.675, 9.585], [9.608, 0.674, 11.989], [6.662, 2.777, 11.471], [3.715, 9.208, 7.656], [6.524, 3.542, 12.901], [8.749, 9.121, 10.314], [5.203, 6.975, 6.015], [8.311, 6.776, 13.498], [8.313, 3.641, 7.983], [9.276, 1.832, 15.268], [8.48, 10.139, 11.554], [0.012, 2.103, 8.008], [10.395, 7.161, 9.713], [4.516, 6.73, 7.454], [3.172, 1.799, 6.135], [5.078, 5.465, 5.389], [3.427, 1.845, 7.746], [1.087, 5.271, 11.178], [9.862, 3.752, 9.989], [3.462, 0.288, 5.578], [4.916, 3.97, 7.701], [5.193, 3.27, 13.726], [6.94, 0.257, 11.153], [9.313, 2.744, 8.877], [2.227, 5.643, 12.29], [0.502, 9.185, 8.316], [5.825, 8.333, 14.327], [4.655, 3.69, 21.629], [2.179, 1.935, 23.386], [4.988, 5.44, 23.44], [10.238, 1.932, 23.441], [2.179, 5.437, 23.387], [4.321, 9.1, 16.27], [9.813, 5.384, 17.815], [3.545, 8.936, 21.914], [7.428, 8.938, 23.385], [6.133, 7.186, 23.015], [0.881, 3.682, 23.016], [4.655, 0.188, 21.63], [2.127, 7.187, 21.428], [0.88, 7.183, 23.015], [3.222, 5.402, 19.641], [6.662, 2.005, 16.291], [0.884, 0.183, 23.016], [8.796, 8.936, 21.913], [1.549, 1.496, 16.47], [3.066, 7.908, 14.506], [9.908, 0.184, 21.628], [5.021, 2.168, 17.543], [7.378, 7.183, 21.428], [1.223, 9.115, 16.219], [2.179, 8.935, 23.386], [9.052, 8.653, 15.416], [7.429, 5.438, 23.388], [0.83, 3.787, 17.341], [3.374, 8.968, 19.818], [7.408, 3.499, 19.25], [5.552, 6.875, 18.681], [6.3, 1.624, 19.002], [1.774, 7.179, 19.267], [1.922, 3.616, 19.334], [3.544, 5.439, 21.914], [6.13, 0.186, 23.016], [4.987, 8.936, 23.44], [7.425, 1.935, 23.385], [4.566, 8.725, 18.217], [10.006, 8.772, 17.208], [10.238, 5.434, 23.438], [2.128, 3.686, 21.43], [9.144, 0.091, 17.755], [8.794, 1.933, 21.914], [8.795, 5.434, 21.913], [4.985, 1.939, 23.442], [3.633, 0.318, 17.838], [3.277, 1.981, 19.889], [3.146, 7.255, 17.833], [9.905, 3.682, 21.63], [8.643, 1.963, 19.843], [3.545, 1.938, 21.913], [7.377, 0.185, 21.429], [0.835, 1.82, 19.136], [6.13, 3.687, 23.017], [2.628, -0.093, 15.737], [7.375, 3.687, 21.43], [8.252, 5.414, 19.637], [2.128, 0.188, 21.429], [9.906, 7.185, 21.626], [7.398, 7.341, 19.274], [8.625, 8.902, 19.863], [2.037, 2.871, 14.309], [7.769, 0.185, 19.279], [7.09, 0.984, 13.872], [4.656, 7.188, 21.627], [10.238, 8.933, 23.44], [2.14, 0.305, 19.328], [0.619, 5.366, 19.432], [4.258, 5.485, 17.649], [6.443, 9.257, 18.644], [0.92, 9.102, 18.982], [3.8, 2.2, 13.973], [8.679, 7.18, 17.768], [4.156, 0.486, 14.38], [5.764, 4.042, 18.122], [10.092, 1.955, 17.321], [0.668, 6.972, 17.496], [0.166, 1.592, 13.539], [7.71, 3.439, 14.086], [10.058, 5.608, 15.762], [1.443, 2.655, 11.22], [2.26, 3.292, 16.179], [1.575, 6.711, 15.513], [3.316, 3.454, 17.858], [4.941, 6.524, 16.035], [9.549, 5.026, 13.958], [8.729, 3.606, 17.754], [1.572, 0.139, 13.938], [1.944, 9.007, 12.712], [5.743, 10.076, 13.28], [3.917, 2.488, 15.808]]}, "run_times": ["melt and quench of 2 cells with the learned potential PET-MAD, 64 runs (165 atoms): 2,403 to 6,592 s each on 4 vCPUs (AMD EPYC, Intel Xeon).", "r²SCAN relaxation, 128 runs (165 atoms): 144 to 1,420 s each on 16 vCPUs (AMD EPYC, Intel Xeon).", "HSE06 single point, 4 runs (165 atoms): 436 to 690 s each on 16 vCPUs (AMD EPYC, Intel Xeon)."]}